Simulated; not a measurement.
{"material": "amorphous P₂Si₂O₉ on Ge₇Sn", "family": "amorphous insulators on silicon, germanium and other cubic channels", "design": {"channel": "Ge7Sn", "host": "Si", "guest": "P", "share": 0.5, "nitrogen": 0}, "what": "one periodic stack of amorphous P₂Si₂O₉ and Ge₇Sn(001), with two interfaces", "formula": "Sn12Ge76O115P22Si22", "method": "A stack is periodic, with two abrupt interfaces on Ge₇Sn(001), and has no native oxide, interlayer, hydrogen or fixed charge. The insulator has just enough extra anions to take the electrons of the faces' cut bonds. The channel is an unstrained, ordered cell of eight atoms, and not a random alloy. The insulator was melted and quenched between the faces by the learned potential PET-MAD, with every mass set to 25 u, under restraints that keep the channel whole, its back bonds free of anions, the anions apart and the film unpolarised. Then r²SCAN relaxed it for up to about eight steps at one k-point, with the channel's inner planes held, and lined up the two sides by the potentials at their atoms. The insulator's edges are medians over 6 cells of the glass alone, which PET-MAD quenched and r²SCAN relaxed. They are from PBE0 with 1/ε∞ of exact exchange, in one snapshot of PET-MAD's zero-point and 300 K vibrations. The channel's edges are HSE06's at r²SCAN's lattice, with the valence edge raised as spin–orbit coupling raises r²SCAN's. The code is our DFT code, but for the channel's lattice and spin–orbit shift and the glass's ε∞, which are VASP's.", "check_against_measurements": {"summary": "This method failed its check, against internal photoemission from one group on 12 channels and photoemission from seven groups on silicon. Between channels, a change in the insulator's conduction edge over the channel's valence edge was 0.68 eV off (root mean square), where 0.5 was allowed and predicting no change gives 0.70. A change of insulator was 0.69 eV off for electrons, against 0.64, and 0.87 for holes, against 0.92. Without silica, both were about twice as far off as predicting no change. Against internal photoemission, the conduction edges of insulators other than silica lay 0.5 eV too low on silicon, on average, and 0.5 eV too high on germanium. Barriers for holes were 0.7 eV too high on average, and Al₂O₃'s and HfO₂'s on silicon 0.9 to 2.3 eV too high. Nine of the alloy channels weren't compared, SiGe among them. The channel's gap, which the barrier for electrons subtracts, is unchecked, as are the density, the permittivity and the bonds.", "properties": {}}, "caveats": ["The potential feels no long-range field, and it sets where the ions near the interface end up, and so the interface's dipole. Melting eight pairs again in r²SCAN moved their mean barriers by up to 0.7 eV, and the standard errors leave that out.", "A stack has a gap if r²SCAN gives it over 0.3 eV at its one k-point. The others are averaged in, and the mean is unsound if they are the majority.", "By our own rule, a cell is partly crystallised if its cations' strongest Bragg peak is over half a perfect crystal's. Glassy ones have 0.15 to 0.4 of it, and some lie between.", "The hybrid's gaps of these glasses can miss those of real films by about 2 eV either way. Silica's is 9.9 eV against a measured 8.9 (Afanas'ev and Stesmans, 2000)."], "caution": "Some of these results are doubtful; see the notes after them.", "this_stack": {"electron_barrier_ev": 3.875, "hole_barrier_ev": 5.305, "r2scan_gap_at_one_k_point_ev": 0.633}, "mean_of_all_stacks": {"electron_barrier_ev": null, "hole_barrier_ev": null, "percent_with_a_gap": 40.0}, "partly_crystallised": false, "strongest_bragg_peak_of_the_cations": 0.239, "mean_atom_of_the_channel_faces": {"bonds_to_insulator_anions": 2.188, "bonds_to_insulator_cations": 0.0, "bonds_along_the_face": 0.0, "share_with_under_four_bonds": 0.0}, "largest_force_left_ev_angstrom": 0.077, "quench_ps": 13.8, "structure_from_learned_potential": {"lattice_angstrom": [[11.592, 0.0, 0.0], [0.0, 11.592, 0.0], [0.0, 0.0, 34.639]], "sites_fractional": [["Ge", 0.0573, 0.9571, 0.4129], ["Ge", 0.2417, 0.2717, 0.4155], ["Ge", 0.9898, 0.4834, 0.4162], ["Ge", 0.3351, 0.7344, 0.4426], ["Ge", 0.4819, 0.9732, 0.4199], ["Ge", 0.8072, 0.2636, 0.4304], ["Ge", 0.5522, 0.5026, 0.4147], ["Ge", 0.7193, 0.7297, 0.4187], ["Ge", 0.1147, 0.3761, 0.3722], ["Sn", 0.3707, 0.122, 0.3777], ["Ge", 0.1718, 0.8318, 0.372], ["Sn", 0.378, 0.618, 0.3798], ["Ge", 0.6577, 0.3575, 0.3788], ["Sn", 0.8897, 0.0978, 0.385], ["Ge", 0.6198, 0.8713, 0.3772], ["Sn", 0.8779, 0.6349, 0.3764], ["Ge", 0.995, 0.2435, 0.3347], ["Ge", 0.2445, 0.9944, 0.3332], ["Ge", 0.0103, 0.7588, 0.3334], ["Ge", 0.2447, 0.4967, 0.3345], ["Ge", 0.5095, 0.2535, 0.3374], ["Ge", 0.7466, 0.9966, 0.3362], ["Ge", 0.4998, 0.7513, 0.3348], ["Ge", 0.7523, 0.497, 0.3345], ["Ge", 0.125, 0.125, 0.2942], ["Ge", 0.375, 0.375, 0.2942], ["Ge", 0.125, 0.625, 0.2942], ["Ge", 0.375, 0.875, 0.2942], ["Ge", 0.625, 0.125, 0.2942], ["Ge", 0.875, 0.375, 0.2942], ["Ge", 0.625, 0.625, 0.2942], ["Ge", 0.875, 0.875, 0.2942], ["Ge", 0.0041, 0.9959, 0.2538], ["Ge", 0.2459, 0.2541, 0.2538], ["Ge", 0.0041, 0.4959, 0.2538], ["Ge", 0.2459, 0.7541, 0.2538], ["Ge", 0.5041, 0.9959, 0.2538], ["Ge", 0.7459, 0.2541, 0.2538], ["Ge", 0.5041, 0.4959, 0.2538], ["Ge", 0.7459, 0.7541, 0.2538], ["Ge", 0.125, 0.375, 0.2105], ["Sn", 0.375, 0.125, 0.2105], ["Ge", 0.125, 0.875, 0.2105], ["Sn", 0.375, 0.625, 0.2105], ["Ge", 0.625, 0.375, 0.2105], ["Sn", 0.875, 0.125, 0.2105], ["Ge", 0.625, 0.875, 0.2105], ["Sn", 0.875, 0.625, 0.2105], ["Ge", 0.0041, 0.2541, 0.1673], ["Ge", 0.2459, 0.9959, 0.1673], ["Ge", 0.0041, 0.7541, 0.1673], ["Ge", 0.2459, 0.4959, 0.1673], ["Ge", 0.5041, 0.2541, 0.1673], ["Ge", 0.7459, 0.9959, 0.1673], ["Ge", 0.5041, 0.7541, 0.1673], ["Ge", 0.7459, 0.4959, 0.1673], ["Ge", 0.125, 0.125, 0.1269], ["Ge", 0.375, 0.375, 0.1269], ["Ge", 0.125, 0.625, 0.1269], ["Ge", 0.375, 0.875, 0.1269], ["Ge", 0.625, 0.125, 0.1269], ["Ge", 0.875, 0.375, 0.1269], ["Ge", 0.625, 0.625, 0.1269], ["Ge", 0.875, 0.875, 0.1269], ["Ge", 0.9954, 0.9998, 0.0837], ["Ge", 0.2436, 0.2553, 0.0834], ["Ge", 0.9966, 0.4998, 0.0835], ["Ge", 0.2387, 0.76, 0.0882], ["Ge", 0.4949, 0.0066, 0.0866], ["Ge", 0.7459, 0.2524, 0.0845], ["Ge", 0.5078, 0.4938, 0.09], ["Ge", 0.7418, 0.7567, 0.0831], ["Ge", 0.1351, 0.3954, 0.0398], ["Sn", 0.3677, 0.1251, 0.0381], ["Ge", 0.1142, 0.866, 0.0425], ["Sn", 0.3866, 0.6385, 0.0518], ["Ge", 0.6453, 0.4072, 0.0463], ["Sn", 0.8896, 0.144, 0.0354], ["Ge", 0.623, 0.8976, 0.0438], ["Sn", 0.8521, 0.6095, 0.0359], ["Ge", 0.0567, 0.307, 0.9798], ["Ge", 0.2538, 0.96, 0.998], ["Ge", 0.0274, 0.716, 0.9955], ["Ge", 0.2552, 0.5459, 0.0003], ["Ge", 0.5082, 0.2857, 0.0074], ["Ge", 0.7463, 0.9966, 0.9944], ["Ge", 0.478, 0.7915, 0.0063], ["Ge", 0.7281, 0.554, 0.9678], ["O", 0.4238, 0.7217, 0.6873], ["O", 0.1667, 0.2052, 0.7941], ["O", 0.3938, 0.8735, 0.446], ["Si", 0.3515, 0.572, 0.5133], ["O", 0.533, 0.4014, 0.4582], ["O", 0.7724, 0.9377, 0.8348], ["O", 0.5676, 0.0035, 0.5754], ["Si", 0.1248, 0.6337, 0.4832], ["O", 0.8478, 0.7712, 0.7741], ["O", 0.2655, 0.5426, 0.8858], ["O", 0.2612, 0.259, 0.6134], ["O", 0.3879, 0.4331, 0.5101], ["O", 0.9534, 0.245, 0.7827], ["O", 0.0213, 0.686, 0.5101], ["Si", 0.3297, 0.9551, 0.6586], ["P", 0.4794, 0.6018, 0.9445], ["O", 0.2913, 0.7602, 0.8959], ["O", 0.9745, 0.7573, 0.9489], ["Si", 0.3504, 0.5604, 0.8013], ["O", 0.8352, 0.9878, 0.4968], ["O", 0.6602, 0.7009, 0.8055], ["P", 0.05, 0.1913, 0.8089], ["O", 0.1803, 0.9705, 0.8486], ["Si", 0.9379, 0.0252, 0.7098], ["O", 0.395, 0.6207, 0.5542], ["O", 0.3636, 0.5563, 0.9585], ["O", 0.298, 0.1709, 0.927], ["O", 0.852, 0.7342, 0.8445], ["Si", 0.5478, 0.4528, 0.7555], ["O", 0.2755, 0.3855, 0.7016], ["O", 0.1741, 0.094, 0.5163], ["O", 0.7867, 0.4404, 0.9379], ["O", 0.9913, 0.1446, 0.7222], ["O", 0.3495, 0.8426, 0.6333], ["P", 0.1381, 0.2701, 0.6307], ["O", 0.435, 0.3106, 0.6558], ["O", 0.1901, 0.9867, 0.6569], ["O", 0.579, 0.5164, 0.9495], ["O", 0.4304, 0.015, 0.5203], ["Si", 0.9415, 0.2759, 0.7371], ["O", 0.6306, 0.2249, 0.983], ["O", 0.4845, 0.687, 0.6128], ["P", 0.0196, 0.7518, 0.5494], ["Si", 0.8383, 0.7838, 0.9425], ["O", 0.1694, 0.3582, 0.8681], ["O", 0.5423, 0.0719, 0.4549], ["O", 0.2382, 0.5863, 0.7737], ["O", 0.3768, 0.3535, 0.8908], ["Si", 0.1414, 0.7323, 0.6022], ["Si", 0.8819, 0.122, 0.5011], ["O", 0.0766, 0.8297, 0.6299], ["O", 0.7983, 0.8579, 0.9794], ["O", 0.0549, 0.0285, 0.6002], ["P", 0.067, 0.9516, 0.8326], ["O", 0.1511, 0.7955, 0.5588], ["Si", 0.495, 0.1187, 0.4953], ["O", 0.4636, 0.6193, 0.8991], ["O", 0.6373, 0.6127, 0.4369], ["O", 0.162, 0.0268, 0.4449], ["Si", 0.5773, 0.1449, 0.5715], ["O", 0.5214, 0.1872, 0.9166], ["O", 0.7735, 0.7998, 0.4628], ["Si", 0.0602, 0.2853, 0.8921], ["Si", 0.9794, 0.8106, 0.765], ["O", 0.8746, 0.1452, 0.6191], ["O", 0.1709, 0.2354, 0.4598], ["O", 0.7946, 0.2108, 0.4803], ["Si", 0.3882, 0.209, 0.6288], ["O", 0.4052, 0.644, 0.478], ["Si", 0.3734, 0.6877, 0.6432], ["P", 0.8383, 0.9154, 0.459], ["P", 0.075, 0.9597, 0.6384], ["O", 0.7018, 0.1751, 0.6596], ["O", 0.5197, 0.7172, 0.9613], ["O", 0.1281, 0.3998, 0.6491], ["O", 0.3563, 0.9217, 0.7036], ["O", 0.9751, 0.9072, 0.8635], ["O", 0.5551, 0.3343, 0.7793], ["O", 0.3804, 0.5397, 0.6546], ["O", 0.3683, 0.6563, 0.8354], ["O", 0.0566, 0.8526, 0.8012], ["O", 0.1029, 0.3559, 0.934], ["P", 0.5242, 0.9289, 0.5394], ["O", 0.8022, 0.3514, 0.6278], ["P", 0.8437, 0.8678, 0.8599], ["O", 0.9297, 0.8388, 0.5515], ["O", 0.1453, 0.6294, 0.9786], ["O", 0.8982, 0.3834, 0.4396], ["O", 0.3271, 0.3842, 0.4415], ["O", 0.7621, 0.6685, 0.936], ["O", 0.9966, 0.1275, 0.4738], ["P", 0.1323, 0.117, 0.4774], ["O", 0.4171, 0.7848, 0.7584], ["O", 0.3664, 0.8668, 0.9831], ["O", 0.5011, 0.4372, 0.712], ["P", 0.148, 0.4167, 0.695], ["O", 0.8112, 0.2561, 0.7158], ["O", 0.6122, 0.8983, 0.5113], ["O", 0.1914, 0.738, 0.4609], ["O", 0.9662, 0.8846, 0.4494], ["O", 0.7449, 0.2359, 0.9181], ["O", 0.4652, 0.2039, 0.5901], ["O", 0.6117, 0.6689, 0.5525], ["O", 0.8386, 0.5705, 0.7979], ["O", 0.6927, 0.1985, 0.5896], ["O", 0.6152, 0.1508, 0.7249], ["P", 0.7909, 0.46, 0.7762], ["O", 0.586, 0.1729, 0.5256], ["O", 0.922, 0.3354, 0.8968], ["O", 0.6836, 0.5, 0.7523], ["P", 0.6165, 0.3309, 0.8218], ["Si", 0.9779, 0.1438, 0.5878], ["P", 0.8385, 0.3227, 0.9303], ["Si", 0.4031, 0.427, 0.6797], ["O", 0.8131, 0.8571, 0.9029], ["O", 0.0157, 0.2407, 0.8479], ["Si", 0.4045, 0.2578, 0.9264], ["O", 0.9021, 0.2752, 0.9662], ["O", 0.7559, 0.3674, 0.8048], ["O", 0.9755, 0.9832, 0.6654], ["O", 0.1084, 0.1868, 0.6604], ["O", 0.0586, 0.2612, 0.594], ["Si", 0.6392, 0.1667, 0.9407], ["O", 0.1925, 0.9833, 0.9513], ["Si", 0.1747, 0.1169, 0.9401], ["O", 0.7874, 0.9864, 0.4262], ["O", 0.3207, 0.4401, 0.826], ["O", 0.0292, 0.659, 0.5843], ["O", 0.0073, 0.0567, 0.8112], ["P", 0.4164, 0.362, 0.4738], ["O", 0.42, 0.3282, 0.9663], ["O", 0.6777, 0.035, 0.9489], ["O", 0.0431, 0.6956, 0.7493], ["O", 0.1364, 0.5465, 0.7041], ["O", 0.579, 0.4348, 0.8431], ["P", 0.3671, 0.7946, 0.7203], ["O", 0.7983, 0.0409, 0.7058], ["O", 0.0601, 0.3471, 0.7168], ["P", 0.5002, 0.6965, 0.5689], ["O", 0.083, 0.1515, 0.9069], ["P", 0.3433, 0.6585, 0.8798], ["O", 0.3837, 0.0796, 0.6464], ["P", 0.7254, 0.1561, 0.7057], ["Si", 0.1669, 0.6439, 0.7388], ["O", 0.2135, 0.5703, 0.5126], ["O", 0.2419, 0.6646, 0.6229], ["P", 0.77, 0.2308, 0.6253], ["O", 0.0747, 0.5397, 0.4541], ["P", 0.2837, 0.4186, 0.8684], ["O", 0.46, 0.5437, 0.7748], ["O", 0.4534, 0.8264, 0.5576], ["O", 0.4117, 0.2326, 0.4847], ["O", 0.6274, 0.2125, 0.8352], ["O", 0.2361, 0.748, 0.7175], ["P", 0.7845, 0.6975, 0.8059], ["O", 0.9222, 0.1432, 0.5453], ["O", 0.9723, 0.9129, 0.7341], ["O", 0.1281, 0.1716, 0.9811], ["O", 0.8883, 0.4207, 0.7498]]}, "structure_after_r2scan": {"lattice_angstrom": [[11.592, 0.0, 0.0], [0.0, 11.592, 0.0], [0.0, 0.0, 34.639]], "sites_fractional": [["Ge", 0.0607, 0.9524, 0.4143], ["Ge", 0.2462, 0.2679, 0.4164], ["Ge", 0.9947, 0.4798, 0.4175], ["Ge", 0.3438, 0.7313, 0.4437], ["Ge", 0.4862, 0.9695, 0.4208], ["Ge", 0.8154, 0.2598, 0.4301], ["Ge", 0.5613, 0.4983, 0.4153], ["Ge", 0.724, 0.7264, 0.4196], ["Ge", 0.1206, 0.3749, 0.3734], ["Sn", 0.3743, 0.1182, 0.3783], ["Ge", 0.1745, 0.8287, 0.3722], ["Sn", 0.3876, 0.6146, 0.381], ["Ge", 0.6643, 0.3544, 0.3782], ["Sn", 0.8999, 0.0966, 0.3841], ["Ge", 0.6246, 0.8694, 0.3783], ["Sn", 0.8833, 0.6317, 0.3776], ["Ge", 0.9975, 0.246, 0.3346], ["Ge", 0.2426, 0.9938, 0.3332], ["Ge", 0.0109, 0.76, 0.3332], ["Ge", 0.248, 0.4994, 0.3351], ["Ge", 0.5109, 0.255, 0.3371], ["Ge", 0.7496, 0.9978, 0.3365], ["Ge", 0.502, 0.7524, 0.3349], ["Ge", 0.7535, 0.4976, 0.3342], ["Ge", 0.125, 0.125, 0.2942], ["Ge", 0.375, 0.375, 0.2942], ["Ge", 0.125, 0.625, 0.2942], ["Ge", 0.375, 0.875, 0.2942], ["Ge", 0.625, 0.125, 0.2942], ["Ge", 0.875, 0.375, 0.2942], ["Ge", 0.625, 0.625, 0.2942], ["Ge", 0.875, 0.875, 0.2942], ["Ge", 0.0041, 0.9959, 0.2538], ["Ge", 0.2459, 0.2541, 0.2538], ["Ge", 0.0041, 0.4959, 0.2538], ["Ge", 0.2459, 0.7541, 0.2538], ["Ge", 0.5041, 0.9959, 0.2538], ["Ge", 0.7459, 0.2541, 0.2538], ["Ge", 0.5041, 0.4959, 0.2538], ["Ge", 0.7459, 0.7541, 0.2538], ["Ge", 0.125, 0.375, 0.2105], ["Sn", 0.375, 0.125, 0.2105], ["Ge", 0.125, 0.875, 0.2105], ["Sn", 0.375, 0.625, 0.2105], ["Ge", 0.625, 0.375, 0.2105], ["Sn", 0.875, 0.125, 0.2105], ["Ge", 0.625, 0.875, 0.2105], ["Sn", 0.875, 0.625, 0.2105], ["Ge", 0.0041, 0.2541, 0.1673], ["Ge", 0.2459, 0.9959, 0.1673], ["Ge", 0.0041, 0.7541, 0.1673], ["Ge", 0.2459, 0.4959, 0.1673], ["Ge", 0.5041, 0.2541, 0.1673], ["Ge", 0.7459, 0.9959, 0.1673], ["Ge", 0.5041, 0.7541, 0.1673], ["Ge", 0.7459, 0.4959, 0.1673], ["Ge", 0.125, 0.125, 0.1269], ["Ge", 0.375, 0.375, 0.1269], ["Ge", 0.125, 0.625, 0.1269], ["Ge", 0.375, 0.875, 0.1269], ["Ge", 0.625, 0.125, 0.1269], ["Ge", 0.875, 0.375, 0.1269], ["Ge", 0.625, 0.625, 0.1269], ["Ge", 0.875, 0.875, 0.1269], ["Ge", 0.994, 0.0014, 0.0844], ["Ge", 0.2454, 0.2547, 0.0842], ["Ge", 0.9971, 0.4982, 0.0836], ["Ge", 0.2391, 0.759, 0.0889], ["Ge", 0.4974, 0.0054, 0.087], ["Ge", 0.7455, 0.2531, 0.084], ["Ge", 0.51, 0.491, 0.0904], ["Ge", 0.7422, 0.7564, 0.0837], ["Ge", 0.1394, 0.3957, 0.0412], ["Sn", 0.3752, 0.1305, 0.0388], ["Ge", 0.1183, 0.8719, 0.0446], ["Sn", 0.3943, 0.642, 0.054], ["Ge", 0.6469, 0.4093, 0.0455], ["Sn", 0.9004, 0.1554, 0.0368], ["Ge", 0.632, 0.9016, 0.0449], ["Sn", 0.8626, 0.6204, 0.0354], ["Ge", 0.0599, 0.3017, 0.9843], ["Ge", 0.2609, 0.9643, 0.0031], ["Ge", 0.0374, 0.7242, 0.9974], ["Ge", 0.2621, 0.55, 0.0043], ["Ge", 0.513, 0.2891, 0.008], ["Ge", 0.7599, 0.0054, 0.9979], ["Ge", 0.4863, 0.7941, 0.0101], ["Ge", 0.7411, 0.5599, 0.9681], ["O", 0.4192, 0.7266, 0.6906], ["O", 0.1726, 0.2189, 0.7953], ["O", 0.4015, 0.8714, 0.4491], ["Si", 0.3571, 0.5694, 0.5147], ["O", 0.5392, 0.397, 0.4594], ["O", 0.7838, 0.9505, 0.8377], ["O", 0.5617, 0.0028, 0.5787], ["Si", 0.1311, 0.6314, 0.4843], ["O", 0.848, 0.7806, 0.7756], ["O", 0.277, 0.5319, 0.8898], ["O", 0.2567, 0.2577, 0.6168], ["O", 0.3935, 0.4307, 0.5111], ["O", 0.9581, 0.2522, 0.7865], ["O", 0.0301, 0.6882, 0.5117], ["Si", 0.3269, 0.9601, 0.661], ["P", 0.4864, 0.6098, 0.9476], ["O", 0.2817, 0.7497, 0.8994], ["O", 0.9865, 0.7596, 0.95], ["Si", 0.3485, 0.5616, 0.8035], ["O", 0.8378, 0.9859, 0.4977], ["O", 0.6632, 0.7116, 0.8096], ["P", 0.058, 0.1939, 0.8105], ["O", 0.1937, 0.9707, 0.8454], ["Si", 0.9408, 0.0281, 0.7119], ["O", 0.4004, 0.615, 0.5566], ["O", 0.3729, 0.5622, 0.9624], ["O", 0.3078, 0.1659, 0.93], ["O", 0.8594, 0.7442, 0.8458], ["Si", 0.5466, 0.4563, 0.7581], ["O", 0.2734, 0.3839, 0.7035], ["O", 0.1713, 0.0966, 0.5184], ["O", 0.7899, 0.4531, 0.9332], ["O", 0.9943, 0.1454, 0.7266], ["O", 0.348, 0.8469, 0.6363], ["P", 0.1323, 0.2712, 0.6324], ["O", 0.4338, 0.3143, 0.6572], ["O", 0.1883, 0.9944, 0.6574], ["O", 0.588, 0.5271, 0.9537], ["O", 0.4329, 0.0124, 0.5219], ["Si", 0.9441, 0.2782, 0.7404], ["O", 0.6381, 0.2299, 0.9845], ["O", 0.4804, 0.6884, 0.6158], ["P", 0.0251, 0.7551, 0.5502], ["Si", 0.852, 0.7944, 0.9449], ["O", 0.1729, 0.3548, 0.871], ["O", 0.5467, 0.0672, 0.4567], ["O", 0.2358, 0.5882, 0.776], ["O", 0.3827, 0.3411, 0.8895], ["Si", 0.1406, 0.7367, 0.6044], ["Si", 0.8813, 0.1208, 0.5007], ["O", 0.0753, 0.8345, 0.6322], ["O", 0.8212, 0.8713, 0.9822], ["O", 0.0522, 0.0318, 0.6012], ["P", 0.0788, 0.9532, 0.8306], ["O", 0.1556, 0.7997, 0.5616], ["Si", 0.4985, 0.1159, 0.4963], ["O", 0.4675, 0.6258, 0.9021], ["O", 0.6424, 0.6096, 0.4385], ["O", 0.1631, 0.0227, 0.4478], ["Si", 0.5731, 0.1436, 0.5736], ["O", 0.5311, 0.1836, 0.9189], ["O", 0.7751, 0.7977, 0.4644], ["Si", 0.0678, 0.2792, 0.8957], ["Si", 0.9811, 0.8113, 0.7653], ["O", 0.8732, 0.1479, 0.6196], ["O", 0.1743, 0.2331, 0.461], ["O", 0.7937, 0.2095, 0.4803], ["Si", 0.386, 0.2114, 0.6308], ["O", 0.4122, 0.6444, 0.4809], ["Si", 0.3708, 0.692, 0.6461], ["P", 0.8402, 0.9129, 0.4596], ["P", 0.073, 0.9649, 0.6393], ["O", 0.7061, 0.1732, 0.6628], ["O", 0.5249, 0.7268, 0.9635], ["O", 0.1247, 0.4017, 0.6509], ["O", 0.3483, 0.9263, 0.7064], ["O", 0.9888, 0.9154, 0.8632], ["O", 0.556, 0.3413, 0.7837], ["O", 0.3763, 0.5437, 0.659], ["O", 0.366, 0.6537, 0.8386], ["O", 0.0617, 0.8503, 0.8011], ["O", 0.1082, 0.3487, 0.9378], ["P", 0.5247, 0.9273, 0.5419], ["O", 0.7981, 0.3521, 0.6307], ["P", 0.8564, 0.8783, 0.8616], ["O", 0.9354, 0.8421, 0.5525], ["O", 0.1531, 0.6329, 0.9828], ["O", 0.9007, 0.382, 0.4414], ["O", 0.3312, 0.3813, 0.4429], ["O", 0.7675, 0.6843, 0.9399], ["O", 0.9978, 0.1291, 0.4747], ["P", 0.133, 0.1162, 0.4787], ["O", 0.4076, 0.7902, 0.7615], ["O", 0.37, 0.8667, 0.9893], ["O", 0.4984, 0.436, 0.715], ["P", 0.1471, 0.4175, 0.6964], ["O", 0.8164, 0.2595, 0.718], ["O", 0.6186, 0.8966, 0.5163], ["O", 0.1989, 0.7339, 0.4621], ["O", 0.9687, 0.8815, 0.4512], ["O", 0.7534, 0.2421, 0.9201], ["O", 0.4606, 0.2036, 0.5919], ["O", 0.6161, 0.6699, 0.5585], ["O", 0.8397, 0.5801, 0.7994], ["O", 0.6858, 0.1974, 0.5936], ["O", 0.6206, 0.1586, 0.7289], ["P", 0.7907, 0.468, 0.7787], ["O", 0.5868, 0.1701, 0.5281], ["O", 0.932, 0.3358, 0.8978], ["O", 0.6822, 0.5059, 0.7549], ["P", 0.617, 0.3452, 0.8263], ["Si", 0.9749, 0.1462, 0.5875], ["P", 0.8445, 0.3336, 0.9306], ["Si", 0.4015, 0.4284, 0.6821], ["O", 0.8311, 0.8672, 0.9048], ["O", 0.0258, 0.2236, 0.8516], ["Si", 0.4133, 0.2534, 0.9272], ["O", 0.9008, 0.3009, 0.9692], ["O", 0.7558, 0.3802, 0.809], ["O", 0.9748, 0.9901, 0.6669], ["O", 0.0977, 0.1912, 0.6625], ["O", 0.0558, 0.2636, 0.5951], ["Si", 0.65, 0.1698, 0.9427], ["O", 0.1999, 0.981, 0.9558], ["Si", 0.1846, 0.1143, 0.9441], ["O", 0.7895, 0.9835, 0.4272], ["O", 0.3196, 0.4389, 0.8271], ["O", 0.0309, 0.6633, 0.5858], ["O", 0.0218, 0.0571, 0.8077], ["P", 0.4219, 0.3596, 0.4744], ["O", 0.4276, 0.3304, 0.9657], ["O", 0.6915, 0.04, 0.952], ["O", 0.0387, 0.6918, 0.7509], ["O", 0.1369, 0.547, 0.7058], ["O", 0.5773, 0.4514, 0.8457], ["P", 0.3603, 0.7995, 0.723], ["O", 0.8009, 0.0439, 0.71], ["O", 0.0593, 0.3506, 0.7192], ["P", 0.5007, 0.6952, 0.5717], ["O", 0.09, 0.1464, 0.9117], ["P", 0.3438, 0.6538, 0.8832], ["O", 0.3836, 0.0845, 0.6505], ["P", 0.7291, 0.1598, 0.7085], ["Si", 0.1644, 0.644, 0.7406], ["O", 0.2188, 0.5689, 0.5145], ["O", 0.2385, 0.6696, 0.6269], ["P", 0.7682, 0.2312, 0.6272], ["O", 0.075, 0.5365, 0.457], ["P", 0.289, 0.4117, 0.8696], ["O", 0.4583, 0.5481, 0.7768], ["O", 0.4528, 0.824, 0.5597], ["O", 0.4165, 0.2306, 0.4862], ["O", 0.6294, 0.2303, 0.8424], ["O", 0.2299, 0.7511, 0.7199], ["P", 0.7873, 0.7076, 0.8081], ["O", 0.9185, 0.1448, 0.5457], ["O", 0.9775, 0.9127, 0.7341], ["O", 0.1416, 0.1709, 0.9852], ["O", 0.8878, 0.425, 0.7532]]}, "definitions": "The barrier for holes is the channel's valence edge less the insulator's, and that for electrons is the insulator's conduction edge less the channel's. By our own rule, the glass's valence edge passes over one filled level for every 20 anions, which in oxides usually puts it 0.2 to 0.7 eV under the highest, and with nitrogen can put it further. Its conduction edge passes over up to as many empty levels that are spread over fewer than ten atoms.", "notes_on_the_results": {"caveats": ["The channel has next to no gap in this calculation, and any that the real one has would lower the barrier for electrons."], "why_null": "Most of this design's stacks have no gap, so charge can cross their interfaces and pin the line-up. The mean barriers are left null, as are those of each stack with no gap."}, "run_times": ["r²SCAN and HSE06 on the channel's crystal in our DFT code (8 atoms): 55 s on 16 vCPUs (Intel Xeon).", "melt, quench and vibrations of the glass with PET-MAD, 6 runs (117 atoms): 1,514 to 3,008 s each on 4 vCPUs (AMD EPYC, Intel Xeon).", "r²SCAN relaxation of the glass in our DFT code, 6 runs (117 atoms): 183 to 1,057 s each on 16 vCPUs (AMD EPYC).", "levels of the glass in our DFT code, once with HSE06 and twice with dielectric-dependent PBE0, 6 runs (117 atoms): 254 to 480 s each on 16 vCPUs (AMD EPYC).", "melt and quench of the insulator on the channel with PET-MAD, 10 runs (247 atoms): 591 to 1,438 s each on 16 vCPUs (AMD EPYC, Intel Xeon).", "r²SCAN relaxation of the stack in our DFT code, 10 runs (247 atoms): 266 to 717 s each on 16 vCPUs (AMD EPYC, Intel Xeon)."]}